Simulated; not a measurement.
{"formula": "Cs5OBrCl2", "space_group": "Immm", "property": "refractive index and optical absorption", "method": {"name": "r²SCAN+rVV10 by independent particles, moved to HSE06's gap, without excitons, local fields, phonons or spin–orbit coupling", "program": "dft", "known_error": "In our tests on 54 crystals with direct gaps over 1.2 eV, it missed the refractive index measured below the gap by 3% on average, while Abbe numbers were about a quarter too high, and absorption near the edge was often only half the measured."}, "notes": ["The onsets share the error of HSE06's gap. In our tests on 150 semiconductors to which it gave 1 to 4 eV, HSE06 missed the measured gap by 0.3 eV on average, and was up to about 1 eV too narrow in ionic ones."], "caution": "Some of these results are doubtful; see the notes after them.", "values": {"refractive_index_at_long_wavelengths": 1.64, "electronic_permittivity": 2.69, "refractive_index_at_589_nm": 1.67, "refractive_index_at_589_nm_by_polarisation": {"along a": 1.65, "along b": 1.68, "along c": 1.68}, "birefringence_at_long_wavelengths": 0.025, "birefringence_at_589_nm": 0.03, "abbe_number": null, "onset_of_direct_absorption_at_1_per_μm_eV": 3.81, "onset_above_band_gap_eV": 1.86, "onset_of_direct_absorption_at_10_per_μm_eV": 6.06, "direct_absorption_at_589_nm_per_μm": 0.019, "efficiency_of_an_ideal_solar_cell_0.5_μm_thick_by_direct_absorption_percent": 1.5}, "structure": {"cell": {"a": 5.543, "b": 7.87, "c": 16.663}, "sites": [["Cs", "2a", 0, 0, 0], ["Cs", "8l", 0, 0.2548, 0.3761], ["O", "2b", 0, 0.5, 0.5], ["Br", "2d", 0.5, 0, 0.5], ["Cl", "4i", 0, 0, 0.203]], "relaxed_in": "r²SCAN+rVV10", "starting_structure": "a calculated one from the Alexandria database"}, "ground_state": {"method": "r²SCAN+rVV10", "program": "dft", "energy_above_hull_meV_per_atom": 62, "magnetic_order": "none"}, "notes_on_the_results": {"notes": ["Every transition is moved up by 0.90 eV, which makes the least direct gap 1.95 eV, as in HSE06. That is also its band gap.", "The transition across r²SCAN+rVV10's least direct gap, at Γ, is forbidden or nearly so: its Kane energy 2|p|²/m is under 0.01 eV. No transition at that point up to 3.0 eV higher has a mean Kane energy of 1 eV.", "Direct absorption that is under 1 per μm, but can still matter in a thick piece, begins at the least direct gap of 1.95 eV.", "Some polarisation reaches 1 per μm at 3.70 eV, and at 4.72 eV all of them do, a spread of 1.02 eV. By axis, it is first reached at 4.72 eV along a, 3.70 eV along b and 3.71 eV along c.", "Up to 9 eV, the mean ε₂, smoothed by 0.1 eV, has a peak of 2.6 at 8.5 eV.", "Light of 589 nm lies above the direct gap, so the index there is the real part of a complex one, which we haven't tested and which can change fast with the wavelength. The mean index rises by 0.0216 from 656 to 486 nm, for an Abbe number of 30.9, which doesn't count, since the crystal absorbs at or near those wavelengths.", "Sunlight (AM1.5G) offers 15.7 mA/cm² above the band gap of 1.95 eV, of which a film 500 nm thick on a mirror, with no reflection at its front, absorbs 1.1. With only the radiative loss of a perfect absorber with that gap, a film's efficiency would be 1.5%.", "The remaining notes are on the crystal's structure and ground state.", "At its size, the gap in r²SCAN+rVV10 is typically 20 to 40% too narrow, by our tests, and can be under half the real one."]}, "run_times": {"this_property": ["HSE06 single point with band energies (9 atoms, 48 k-points, bands at 1 k-point): 16 s on 16 vCPUs (Intel Xeon).", "r²SCAN+rVV10 single point with independent-particle optics (9 atoms, 48 k-points, 97 bands, k·p interpolation between the k-points): 37 s on 4 vCPUs (AMD EPYC).", "r²SCAN+rVV10 single point with independent-particle optics (9 atoms, 48 k-points, 1 k-point for the optics, 17 empty bands): 54 s on 4 vCPUs (Intel Xeon).", "Together these used 10 vCPU-minutes."]}}